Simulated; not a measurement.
{"step": "HN(CH3)2* → N(CH3)2* + H*", "face": "CoSi(100)", "about": "Part of a network of reactions for the thermal atomic layer deposition of CoSi on itself. The slab was cut from the crystal at rev-vdW-DF2's lattice (a = 4.419 Å), and is 7.5 Å thick, with its lowest 50% of atoms held and Co and Si outermost. In rev-vdW-DF2 it had the lowest surface energy, by only 1 to 3%, of 29 endings of 6 low-index faces that aren't polar, each in its smallest cell, at chemical potentials midway between those of the film's equilibria with its two neighbouring solids. In rev-vdW-DF2's tests of this slab with Cl, CO and an adatom, a finer k-mesh than the energies' moved an energy of adsorption by up to 0.008 eV (0.5%), a wider cell (where the site was the same) by 0.005 eV (0.3%), and more held layers by 0.01 eV (0.7%), where the percentages are of those energies' mean size. The clean slab has no moment in rev-vdW-DF2, but r²SCAN+rVV10 has a magnetic state that is 20 meV an atom lower, which isn't used.", "method": "Plane-wave PAW DFT in our DFT code. rev-vdW-DF2 made the structures and vibrations, from starts that learned potentials proposed, and r²SCAN+rVV10, optB88-vdW and RPBE are single points on those structures. optB88-vdW is close kin to rev-vdW-DF2, so their agreement shows little, and RPBE has no dispersion, so it binds large fragments too weakly. A star marks what is adsorbed. Each fragment is alone in its cell on a clean face, where a film that grows is crowded and rough. Energies are electronic, with no zero-point energy unless they say so. The slab is Co48Si48, with its lowest 48 atoms held, in a cell of 1.17 nm² by 25 Å, with a dipole correction. Its k-mesh is 2×2 shifted for structures and 3×3 for energies, which are extrapolated from a Gaussian smearing of 0.2 eV. Each energy had a search for lower electronic states. rev-vdW-DF2's also tested for a magnet, and the other methods have spin only where it found one. Wavenumbers are with the slab held still, so by the reduced mass the stretch of a bond to one of its atoms is too low, by up to about half where that atom is much the lighter. Reactants and products are each at their lowest found, and apart, from runs that aren't among those timed here. Free molecules and solids were relaxed in rev-vdW-DF2 too, in cells and meshes of their own, and each method has one cutoff for them and the slab. Atoms count as bonded within 1.22 times the sum of their covalent radii plus 0.1 Å, and hollows of different stacking aren't told apart.", "search": "The learned potential PET-MAD began 18 scans and 40 guesses with the bonds half made, and refined the lowest, which it also tried at 24 other places. Another learned potential climbed from 32 copies of the lowest tops. DFT tried 3 of the lowest paths, and a lower one may exist. Moves between sites and conformers are taken to be faster than the step. One calculator jumped between all these structures, which is the likely cause of any warning on its trajectory's energy.", "known_errors": ["Against 15 barriers of small molecules on Ru, Rh, Ir and NiAl, derived from measurements (three are those of functionals that match molecular beams, one of them RPBE), the mean absolute error was 0.41 eV (46% of the mean size) in rev-vdW-DF2, 0.50 (55%) in r²SCAN+rVV10, 0.35 (39%) in optB88-vdW and 0.16 (18%) in RPBE. On average rev-vdW-DF2 put the 7 from the gas 0.56 eV (77%) too low, the 5 splittings on the surface 0.29 eV (31%) too low and the 3 recombinations 0.28 eV (22%) too high. In rev-vdW-DF2, 29 differences between them of over 0.2 eV (0.87 on average) were 58% off, and 86% had the right sign. So rev-vdW-DF2 missed our pass mark (0.2 eV and 25%, with differences under 50% off and 85% right in sign). RPBE met it. Trends between faces are barely tested. No measured case had a halogen, a precursor or a large ligand, or was on Mo or a silicide.", "A random 162 steps were searched again on PET-MAD alone, about three times as hard and from another seed. In rev-vdW-DF2 its top was over 0.1 eV lower (about 14% of a typical barrier) in 24, and that much higher in 11. Only 10 of the lower ones were converged saddles that lead to the products, and those were at most 0.5 eV lower.", "As a test of the program alone, VASP made r²SCAN+rVV10 single points on the same structures for 1099 steps of smaller fragments without spin. Its barriers differed from our DFT code's by a mean 0.004 eV (0.6% of their mean size), and by at most 0.03."], "outcome": "The top is a saddle that was converged on DFT's forces, with a negative curvature along its mode. DFT relaxations from its two sides gave the structures before and after it. Those could stop at 0.05 eV/Å, so either may be a shelf and no true minimum.", "top_above_the_reactants_eV": {"rev-vdW-DF2": 1.1, "r²SCAN+rVV10": 1.17, "optB88-vdW": 1.16, "RPBE": 1.3, "range": "0.20 eV, 17% of their mean size (0.07 eV without RPBE)"}, "top_above_the_free_molecule_eV": {"rev-vdW-DF2": -0.38, "r²SCAN+rVV10": -0.47, "optB88-vdW": -0.35, "RPBE": 0.64, "range": "1.11 eV, 241% of their mean size (0.12 eV without RPBE)", "signs": "differ, but only by RPBE's"}, "reaction_energy_eV": {"rev-vdW-DF2": 0.12, "r²SCAN+rVV10": 0.14, "optB88-vdW": 0.13, "RPBE": 0.28, "range": "0.16 eV, 96% of their mean size (0.02 eV without RPBE)", "signs": "agree"}, "rates": {"about": "By transition-state theory, at kT/h over the highest in free energy of the top and the two sides, with no tunnelling, diffusion or count of equivalent paths. Where two fragments meet, a constant is per site, and is to be multiplied by both coverages. The adsorbate's atoms vibrate harmonically on a rigid slab, with imaginary modes and those under 50 cm⁻¹ raised to that, which understates the entropy of what is loosely bound.", "°C": [200, 300, 400], "forward": {"rev-vdW-DF2_zero_point_change_to_the_top_eV": -0.19, "rev-vdW-DF2_prefactor_over_the_top_at_300_°C_per_s": "3.0e+12", "log10_rate_constant_per_s": {"rev-vdW-DF2": [2.7, 4.5, 5.7], "r²SCAN+rVV10": [2.0, 3.9, 5.2], "optB88-vdW": [2.1, 4.0, 5.3], "RPBE": [0.6, 2.8, 4.3], "range": [2.1, 1.7, 1.4], "range_without_RPBE": [0.7, 0.6, 0.5]}}, "backward": {"rev-vdW-DF2_zero_point_change_to_the_top_eV": -0.02, "rev-vdW-DF2_prefactor_over_the_top_at_300_°C_per_s": "1.4e+13", "log10_rate_constant_per_s": {"rev-vdW-DF2": [2.9, 4.7, 6.0], "r²SCAN+rVV10": [2.3, 4.3, 5.6], "optB88-vdW": [2.3, 4.3, 5.6], "RPBE": [2.4, 4.3, 5.7], "range": [0.6, 0.4, 0.4], "range_without_RPBE": [0.6, 0.4, 0.4]}}, "from_the_gas": {"about": "Of an ideal gas that is trapped at every collision, and then either leaves or takes this step, on 15 sites a nm².", "collisions_per_site_and_s_at_10_Pa": [12000.0, 11000.0, 10000.0], "log10_chance_per_collision": {"rev-vdW-DF2": [-0.2, -0.6, -1.0], "r²SCAN+rVV10": [0.0, -0.2, -0.4], "optB88-vdW": [-0.3, -0.8, -1.2], "RPBE": [-10.6, -9.4, -8.6], "range": [10.6, 9.2, 8.2], "range_without_RPBE": [0.3, 0.6, 0.8]}}}, "in_rev-vdW-DF2": {"apart": {"HN(CH3)2*": "N to 1 Co", "N(CH3)2*": "N to 1 Co and 1 Si", "H*": "H to 1 Co and 1 Si"}, "along_the_path": {"before": {"eV_against_the_top_on_the_structures_mesh": -0.77, "parting_N5–H6_Å": 1.03, "bonded": "N to 1 Si"}, "top": {"eV_against_the_top_on_the_structures_mesh": 0.0, "parting_N5–H6_Å": 1.38, "bonded": "N to 1 Co and 1 Si; H to 1 Co"}, "after": {"eV_against_the_top_on_the_structures_mesh": -0.87, "parting_N5–H6_Å": 2.5, "bonded": "N to 1 Co and 1 Si; H to 1 Co"}}, "at_the_top": {"bonds_to_the_slab_Å": {"N5–Si(s)": [1.97], "N5–Co(s)": [2.19], "H6–Co(s)": [1.55]}, "own_bonds_Å": {"C1–N5": 1.48, "N5–C7": 1.49}, "bader_charge_e": -0.32, "bader_charges_e": {"C1": 0.29, "N5": -1.16, "C7": 0.28}, "work_function_eV": {"clean": 4.79, "with_it": 4.0}, "d_band_centre_of_the_bonded_atoms_when_clean_eV": -1.05, "largest_move_of_a_slab_atom_Å": 0.12, "wavenumbers_cm-1": "1005i 109 114 122 188 221 266 282 418 498 692 865 995 1077 1118 1133 1191 1379 1404 1416 1417 1434 1439 1800 2917 2927 2993 3001 3006 3036", "structure_Å": "C1 0.00 0.00 2.52; H2 0.42 -0.91 2.97; H3 -0.85 -0.29 1.88; H4 -0.35 0.68 3.31; N5 1.05 0.66 1.70; H6 0.47 1.91 1.53; C7 2.19 1.05 2.58; H8 1.84 1.75 3.35; H9 2.60 0.14 3.05; H10 2.97 1.52 1.98; Si(s) 1.65 -0.24 0.06; Co(s) 0.58 1.93 -0.02"}}, "notes": ["No barrier was sought between the gas and its adsorbed state."], "run_times": ["a search for a fragment's poses with the learned potential PET-MAD (106 atoms): 1,001 s on 16 vCPUs (AMD EPYC).", "a search for a step's saddles with the learned potential PET-MAD (106 atoms): 1,034 s on 16 vCPUs (Intel Xeon).", "rev-vdW-DF2 search for a saddle and its ends in our DFT code, with the learned potential PET-MAD choosing the steps (106 atoms): 1,170 s on 16 vCPUs (AMD EPYC).", "rev-vdW-DF2 relaxation of a slab in our DFT code (96 atoms): 26 s on 16 vCPUs (AMD EPYC).", "rev-vdW-DF2 single point on a slab in our DFT code, with a search for lower electronic states, 3 runs (96 to 106 atoms): 18 to 598 s each on 16 vCPUs (AMD EPYC).", "r²SCAN+rVV10 single point on a slab in our DFT code, with a search for lower electronic states, 2 runs (96 to 106 atoms): 173 to 256 s each on 16 vCPUs (AMD EPYC).", "optB88-vdW single point on a slab in our DFT code, with a search for lower electronic states, 2 runs (96 to 106 atoms): 42 to 67 s each on 16 vCPUs (AMD EPYC).", "RPBE single point on a slab in our DFT code, with a search for lower electronic states, 2 runs (96 to 106 atoms): 36 to 60 s each on 16 vCPUs (AMD EPYC).", "searches for saddles and their ends with a learned potential, and not DFT (106 atoms): 19 s on one shared H100.", "rev-vdW-DF2 force constants of an adsorbate by finite differences in our DFT code, 2 runs (106 atoms): 715 to 744 s each on 16 vCPUs (AMD EPYC)."]}